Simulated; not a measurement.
{"film": "amorphous In–Zn oxide (In:Zn = 5:1)", "defect": "one added H", "method": "Plane-wave PAW DFT in VASP 6.6.1, with the potentials In_d, Ga_d_GW, Zn, O and H, at 450 eV, in a periodic amorphous cell of about 72 metal atoms, made self-consistent at the one k-point (¼, ¼, ¼). Each run begins with a rough one in PBEsol, which in a charged cell gives a BRMIX warning, as it starts from neutral atoms. Every run is a single point at a structure that r²SCAN relaxed in our DFT code, in a cell that a learned potential had quenched. A defect's structure is a minimum from a search about one site. It needn't be the lowest there, nor its charge the stable one. The cell has one defect for about 100 O, and a uniform background cancels any charge. Its O are matched to the perfect film's by the least movement, which also names any vacant site, and a distance from the defect is from the nearest of that site and its H. r²SCAN and LAK are meta-GGAs, and HSE06 is a screened hybrid. A quadrupole coupling, as NMR sees it, is C_Q = eQV_zz/h, where V_zz is the largest principal value in size of the electric field gradient at the nucleus, with the atoms at rest and no spin. η is that tensor's asymmetry, from 0 to 1, and near 1 the sign of C_Q means little. Q is 2.85783 for ²H, −25.58 for ¹⁷O, 772 for ¹¹⁵In, 107 for ⁷¹Ga and 122 for ⁶⁷Zn, in mb (Pyykkö, Mol. Phys. 116, 1328, 2018), the last good to 8%. The cores are frozen, so their polarisation is left out. The atoms described are any H, any hydroxyl's O, the nearest metal to any H on metal and, where electrons are trapped, the nearby metal or pair of metals whose spheres gain most s electrons in r²SCAN. Beside an H, those must also match the metals that hold the electrons in our DFT code. If that leaves no O or no metal, the most changed one is added, which is that within 4 Å whose 1s level the defect moves most, up or down. In, Ga and Zn count as bonded to O within 2.65, 2.35 and 2.5 Å, and to H within 2.45, 2.2 and 2.25, and H to O within 1.3.", "film's_making": "The film is modelled by 7 cubic, periodic and stoichiometric cells of 174 atoms, with no surface and no hydrogen of their own. A learned potential cooled each from a melt, at 30 K/ps from 1,900 to 700 K, at no pressure. Most compositions were cooled more slowly, but those like this one then tend to crystallise. 1 more of this film's cells was dropped for beginning to crystallise. r²SCAN relaxed the cells to zero pressure, though a cube keeps a shear stress of about 1 GPa, and aged them: it put a vacancy (neutral, and +2) or a proton at each O, or a hydride beside each metal atom, relaxed, undid that and relaxed again, and kept any form that was over 0.04 eV lower with no O–O or metal–metal bond. A wider search can still find lower ones. A sputtered or ALD film isn't made so, and its structure may differ.", "known_errors": "Against PySCF's r²SCAN with all electrons in 11 small molecules, the gradients at In, Ga and Zn were on average 10 to 12% too small with the usual potentials, and 2 to 4% with semicore ones, which free the next s and p shells. With either they were about 4% too small at O, and 3% too large at H. In four cells of amorphous InGaZnO₄, semicore potentials raised In's by 10%, Ga's by 9% and Zn's by 4%. No value here is corrected for that. In five defects' cells with the usual potentials, a cutoff of 600 eV or four k-points moved an element's in r²SCAN by under 1% on average. No larger cell was tried, and no second code has repeated a film.", "lab_check": "Against seven measured couplings of Zn, Ga and O in crystalline oxides and hydroxides, r²SCAN's median miss was 20%, which misses our bar of 15%, LAK's 20% and HSE06's 18%. r²SCAN's were 20 to 26% too small at three Ga, 43% at the one Zn, and up to 17% too large at three O. With semicore potentials, which we tried afterwards, its median miss was 18%. We found none at In or H, or in a film.", "series": "Quadrupole couplings: added H atoms in amorphous In–Zn oxide (In:Zn = 5:1)", "cell": {"name": "cell 3, site 108", "atoms_with_no_defect": "In60 Zn12 O102", "side_Å": 13.24, "film's_density_g/cm³": 6.63}, "charge": "−1", "hydrogen_is": "H on metal", "atoms_within_4_Å_of_the_defect_or_described_below,_by_their_numbers_in_this_cell,_xyz_in_Å": "H 174: 0.00 0.00 0.00; In 25: 1.52 0.47 -0.87; In 34: -0.52 -0.03 1.83; Zn 63: -1.54 1.27 -1.03; O 105: -1.99 1.25 0.86; O 144: -1.83 -0.48 -1.87; O 91: 1.18 -1.33 -2.03; O 134: 1.50 0.85 2.23; O 92: 0.17 1.99 -2.02; O 130: 0.60 -1.85 2.28; O 137: 2.90 -0.79 0.03; O 116: -2.35 -1.47 1.60; O 108: -0.72 -3.23 -0.32; O 118: 2.46 2.31 -0.30; Zn 62: 2.43 -1.87 1.59; In 15: -0.46 -1.06 -3.33; In 0: 1.54 2.79 1.59; In 58: -2.61 -2.51 -0.24; In 10: 0.89 -3.45 -1.59; O 95: -0.62 0.11 3.90; O 104: 2.97 0.73 -2.54", "about_this_form": ["This form came from a search for H on metal, which usually isn't the lowest at this charge: in r²SCAN a hydroxyl beside a metal–metal bond is often lower."], "nuclei": [{"nucleus": "²H of atom 174", "is": "an H on metal", "neighbours_(and_how_many_O_each_metal_has)": "In at 1.82 Å (5 O), In at 1.90 Å (5 O); nearest O at 2.50 and 2.66 Å", "C_Q_MHz": {"r²SCAN": 0.065, "LAK": 0.067, "HSE06": 0.066}, "η": {"r²SCAN": 0.27, "LAK": 0.28, "HSE06": 0.27}}, {"nucleus": "¹⁷O of atom 95", "is": "the most changed O within 4 Å", "neighbours_(and_how_many_O_each_metal_has)": "In at 2.09 Å (5 O), In at 2.11 Å (6 O), In at 2.17 Å (6 O), In at 2.40 Å (7 O)", "from_the_defect_Å": 3.95, "in_the_perfect_film": "In at 2.09 Å (5 O), In at 2.12 Å (5 O), In at 2.22 Å (6 O), In at 2.39 Å (6 O)", "moved_from_there_Å": 0.19, "in_the_perfect_film_in_r²SCAN": {"C_Q_MHz": 2.44, "η": 0.18}, "C_Q_MHz": {"r²SCAN": 3.44, "LAK": 3.2, "HSE06": 3.58}, "η": {"r²SCAN": 0.46, "LAK": 0.47, "HSE06": 0.48}}, {"nucleus": "¹¹⁵In of atom 25", "is": "the nearest metal to an H on metal", "neighbours": "O at 2.07, 2.14, 2.17, 2.22 and 2.34 Å; H at 1.82 Å; nearest metal In at 3.17 Å", "from_the_defect_Å": 1.82, "in_the_perfect_film": "O at 2.07, 2.08, 2.15, 2.21, 2.22 and 2.28 Å; nearest metal In at 3.17 Å", "moved_from_there_Å": 0.09, "in_the_perfect_film_in_r²SCAN": {"C_Q_MHz": 146, "η": 0.94}, "C_Q_MHz": {"r²SCAN": 143, "LAK": 142, "HSE06": 150}, "η": {"r²SCAN": 0.57, "LAK": 0.59, "HSE06": 0.53}}], "other_atoms_within_4_Å": {"columns": "the atom (and its neighbours), its distance from the defect in Å, C_Q in MHz in the perfect film in r²SCAN, the same here in r²SCAN, LAK and HSE06, and η here in r²SCAN", "rows": ["In 34 (5 O and 1 H, was 5 O) 1.90 243 -214 -212 -223 0.86", "Zn 63 (4 O) 2.25 23.1 21.3 21.7 21.7 0.39", "O 105 (In2Zn) 2.50 2.89 2.98 2.73 3.19 0.80", "O 144 (In2Zn) 2.66 2.77 2.80 2.52 3.01 0.54", "O 91 (In4) 2.70 2.77 3.15 2.97 3.34 0.12", "O 134 (In3) 2.82 5.07 3.46 3.23 3.63 0.16", "O 92 (In3Zn2) 2.85 2.05 1.45 1.30 1.55 0.30", "O 130 (In3Zn) 3.00 1.88 1.42 1.47 -1.42 0.90", "O 137 (In2Zn) 3.00 3.99 3.93 3.68 4.15 0.37", "O 116 (In4) 3.20 2.23 1.41 1.39 1.44 0.89", "O 108 (In3) 3.33 5.42 5.53 5.08 5.85 0.46", "O 118 (In4) 3.39 -2.76 2.26 2.13 2.34 0.95", "Zn 62 (4 O) 3.46 -14.0 -16.8 -17.2 -17.4 0.76", "In 15 (5 O) 3.53 -132 -119 -119 -128 0.91", "In 0 (5 O) 3.56 191 -241 -239 -257 0.70", "In 58 (5 O) 3.63 288 328 325 344 0.67", "In 10 (6 O) 3.90 295 304 304 317 0.82", "O 104 (In4) 3.97 -2.79 -2.57 -2.46 -2.69 0.81"]}, "run_times": ["r²SCAN ground state, with core levels and field gradients, in VASP, 2 runs (174 to 175 atoms): 604 to 1,055 s each on 16 vCPUs (AMD EPYC).", "LAK ground state, with core levels and field gradients, in VASP (175 atoms): 801 s on 16 vCPUs (AMD EPYC).", "HSE06 ground state, with core levels and field gradients, in VASP (175 atoms): 2,956 s on 16 vCPUs (Intel Xeon)."]}